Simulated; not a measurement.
{"formula": "NaClO4·2H2O", "space_group": "P-1", "property": "lattice thermal conductivity", "of": {"temperature_K": 300}, "method": {"name": "the phonons' Boltzmann equation with three-phonon, four-phonon and isotope scattering, and wave-like tunnelling between branches, on forces from r²SCAN+rVV10", "program": "The DFT code, phono3py 4.13 and FourPhonon 1.3, with our own scripts for the force constants", "known_error": "In our tests near 300 K, some in PBEsol, crystals that were too anharmonic for this method or had imaginary modes came out at 0.3 to 4 times the measured value."}, "notes": ["The crystal is taken as perfectly ordered, and any mixing of its elements on one kind of site, as in a solid solution, would usually lower the conductivity, and greatly if their masses differ widely.", "An element's sites are numbered in the order in which the structure lists them.", "Wavevectors q are in the reciprocal axes of the conventional cell.", "The remaining notes are on the crystal's structure and ground state.", "The gap in r²SCAN+rVV10 is typically 20 to 30% too narrow, by our tests."], "caution": "Some of these results are doubtful; see the notes after them.", "structure": {"cell": {"a": 6.012, "b": 6.895, "c": 7.399, "alpha": 63.9, "beta": 84.4, "gamma": 68.81}, "sites": [["Na", "2i", 0.2067, 0.1092, 0.0121], ["H", "2i", 0.1463, 0.6947, 0.3107], ["H", "2i", 0.2711, 0.6107, 0.1544], ["H", "2i", 0.4523, 0.1743, 0.6405], ["H", "2i", 0.4478, 0.929, 0.7257], ["Cl", "2i", 0.2218, 0.6451, 0.7242], ["O", "2i", 0.0303, 0.8432, 0.7263], ["O", "2i", 0.1612, 0.7465, 0.1664], ["O", "2i", 0.1542, 0.5675, 0.5929], ["O", "2i", 0.2816, 0.4581, 0.9269], ["O", "2i", 0.4335, 0.7068, 0.6528], ["O", "2i", 0.4529, 0.0439, 0.7661]], "relaxed_in": "r²SCAN+rVV10", "starting_structure": "a calculated one from the Materials Project"}, "values": {"conductivity_W_per_m_K": null}, "ground_state": {"method": "r²SCAN+rVV10", "program": "dft", "energy_above_hull_meV_per_atom": 32, "magnetic_order": "none"}, "notes_on_the_results": {"notes": ["The conductivity isn't settled, since at 300 K the calculated widths of its phonons are on average 79.2% of their frequencies, counting none as over 100%, and we trust this perturbation theory only up to 8%. Without four-phonon scattering, whose calculated rates are unsure once they are so high, the mean width would be 10.9%. The fitted force constants give no imaginary phonon.", "Much of the heat would pass by tunnelling between modes, which this method overestimates in a crystal of weakly bound layers, chains or molecules. The solution itself came to 3.60 W/(m K), as a mean over directions. That and the figures below may be far off, and count as no values. In our tests, crystals that were too anharmonic mostly came out at 0.4 to 0.9 times their measured conductivities, but CuI at 4 times. The force constants were fitted to the forces in 142 randomly displaced supercells, with Born charges found by perturbation theory with r²SCAN.", "By direction, the solution came to 2.08 W/(m K) along a, 4.08 along b and 4.50 along c, and its principal values are 2.02, 4.01 and 4.78. The lowest lies 10° from a. The lowest isn't settled, since much of it is tunnelling between modes, which this method overestimates across weakly bound layers or chains.", "The heat capacity is 2.31 MJ/(m³ K). In displacements as large as classical thermal motion's, the cubic forces are 17% of the harmonic ones. The strongest bonds set that figure, which says little of a loosely held atom. Over all the modes, most of which carry little heat, the phonons' widths are on average 79.2% of their frequencies, and would be 10.9% without four-phonon scattering. Four-phonon collisions make 78% of the scattering of those that carry the heat.", "Half of the heat is carried by phonons below 29 cm⁻¹, and nine tenths below 191, in a spectrum that reaches 3765 and whose widest gap runs from 1669 to 3605. Half is carried by free paths of over 0.42 nm, in modes that hold 0.32% of the heat capacity. Half is carried by phonons that are faster than 1.9 km/s, and half by those that live longer than 0.22 ps. These medians follow whichever modes still carry the heat, so more scattering can raise them.", "By frequency, in steps of 50 cm⁻¹ from zero, the shares of the heat are 62, 11, 11, 7, 4 and 1%, with 4% above 300. By branch, counted from the lowest at each wavevector, the first 6 carry 16, 43, 4, 2, 1 and 2%, and the other 66 together 33%.", "These are the 8 modes with the largest shares of the heat on this mesh of 245 wavevectors, each with its number of equivalent wavevectors, its frequency, speed and lifetime, and their joint share: branch 2 at q = (0, 1/7, 0), ×2, 18 cm⁻¹, 2.5 km/s, 2.6 ps, 12.7%; branch 2 at q = (0, 1/7, 1/5), ×2, 20 cm⁻¹, 2.6 km/s, 1.0 ps, 6.6%; branch 2 at q = (1/7, 1/7, 0), ×2, 16 cm⁻¹, 2.6 km/s, 0.87 ps, 5.0%; branch 1 at q = (1/7, 0, 0), ×2, 10 cm⁻¹, 2.8 km/s, 0.72 ps, 4.7%; branch 2 at q = (1/7, 0, 0), ×2, 17 cm⁻¹, 2.9 km/s, 0.61 ps, 4.2%; branch 2 at q = (1/7, 1/7, 1/5), ×2, 29 cm⁻¹, 2.3 km/s, 0.71 ps, 3.2%; branch 2 at q = (1/7, 0, 1/5), ×2, 27 cm⁻¹, 2.2 km/s, 0.72 ps, 2.6%; branch 2 at q = (0, 0, 1/5), ×2, 18 cm⁻¹, 1.9 km/s, 0.67 ps, 2.4%. The modes nearest Γ also stand for the longer waves that the mesh misses, so their shares, and those of the lowest frequencies, depend on the mesh. The four-phonon rates are sampled at random, so the lifetime and share of a mode that is scattered mostly that way can be far off.", "It would be 7% higher without four-phonon scattering, the same with one isotope of each element, and the same by relaxation times. Tunnelling between modes gives 99% of it, or 3.6 W/(m K), which is left out of the shares of the heat above. In grains of 100 nm, whose walls scatter every phonon, it is 3.60 W/(m K), or 100% as much. That includes 3.6 W/(m K) of tunnelling, which was calculated again with the walls' scattering added to the modes' widths. Of the heat in those grains, tunnelling aside, half is carried below 29 cm⁻¹ and nine tenths below 192, and the lowest three branches carry 62%. Tunnelling isn't calculated again for the mean values without four-phonon scattering and with one isotope of each element, but is held at 3.6 W/(m K).", "By the fitted force constants, the lowest optical mode at Γ is 38 cm⁻¹, with 74% of its kinetic energy on O (30% on O3 and 25% on O1) and 12% on Na; and the lowest mode of the waves that double the cell, at q = (0, 0, 1/2), is 27 cm⁻¹, with 60% of its kinetic energy on O (12% on O6 and 11% on O3), 20% on Cl and 18% on Na. Under 40 cm⁻¹ the fit can be off by tens of cm⁻¹, and can hide a weak instability. A mode can be low because its atoms are heavy, so these shares needn't show which atom is held most loosely.", "At 300 K its phonons are strongly damped. Heat then also shifts their frequencies, which is left out, and can change the value by a third or more. The widths and the four-phonon share may be too high, and the conductivity too low, since the crystal has stiff bonds, with phonons up to 3765 cm⁻¹, and where such bonds swing, as in a molecular ion, this method can overstate four-phonon scattering. Hydrogen's zero-point motion is large, and its effect on the force constants is left out. In our test, r²SCAN gave LiH 1.5 times its measured conductivity, and NaH 3 times a pressed pellet's.", "In its harmonic spectrum, by frozen waves, a mode at Γ or on the zone's boundary is too soft, beside the calculation's noise, to be sure of its frequency or that it's real."]}, "run_times": {"this_property": ["Drawing of randomly displaced supercells: 5 s on 4 vCPUs (AMD EPYC).", "r²SCAN+rVV10 single point, 142 runs: from 4 s (72 atoms, 4 k-points) to 18 s (120 atoms, 2×2×2 k-mesh) on 16 vCPUs, summing to 22 min.", "r²SCAN+rVV10 single point, 4 runs (72 atoms, 2 k-points): 9 to 10 s each on 4 vCPUs (AMD EPYC), summing to 38 s.", "r²SCAN DFPT permittivity and Born charges with their ground state (24 atoms, 48 k-points, further k-points of its own for the field's response): 15 s on 16 vCPUs (AMD EPYC).", "phono3py and FourPhonon, phonon Boltzmann transport with three-phonon scattering and randomly sampled four-phonon processes, after a fit of force constants to given forces (24 atoms, 245 three-phonon q-points): 25 min on 16 vCPUs (AMD EPYC).", "Together these used 13 vCPU-hours."]}}